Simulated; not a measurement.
{"formula": "BaLa2TiO5", "space_group": "Immm", "property": "Bader charges", "method": {"name": "r²SCAN+U (U = 1.4 eV on Ti), with Bader's analysis of the density", "program": "our DFT code", "known_error": "In our tests on over 100 crystals, our DFT code's and VASP's mean charges of an element differed by 0.01 e in the median, and by about 0.3 e at most, in perchlorates, where our DFT code's match a calculation with all the electrons."}, "notes": ["A Bader charge is not an oxidation state: in a salt it's usually smaller, and in an alloy it also counts how the atoms share the space.", "Our own script averages the atoms' charges, and gives any maximum of the density on a bond between two like atoms of a non-metal or metalloid to those atoms.", "Electrons between the atoms, as in an electride, count as an atom's unless the density has a maximum there.", "The remaining notes are on the crystal's structure and ground state.", "r²SCAN+U can choose the wrong magnetic order, or give one to a crystal that really has none.", "A U can give moments to a compound with one d electron that really has none, as it does the metal SrVO₃, and VO₂, whose ions really pair."], "caution": "The crystal's structure or ground state is in some doubt; see the notes after the results.", "structure": {"cell": {"a": 4.016, "b": 6.085, "c": 11.538}, "sites": [["Ba", "2a", 0, 0, 0], ["La", "4j", 0.5, 0, 0.2878], ["Ti", "2c", 0.5, 0.5, 0], ["O", "2d", 0.5, 0, 0.5], ["O", "8l", 0, 0.2321, 0.3679]], "relaxed_in": "r²SCAN+U (U = 1.4 eV on Ti)", "starting_structure": "a calculated one from the Open Quantum Materials Database"}, "values": {"mean_charges_e": {"Ba": 1.26, "La": 1.9, "Ti": 2.03, "O": -1.42}, "mean_basin_volumes_Å3": {"Ba": 26.6, "La": 19.4, "Ti": 7.7, "O": 13.6}}, "ground_state": {"method": "r²SCAN+U", "program": "our DFT code", "energy_above_hull_meV_per_atom": 42, "magnetic_order": "antiferromagnetic"}, "notes_on_the_results": {"notes": ["The remaining notes are on the crystal's structure and ground state.", "The lowest calculated mixture of competing phases rests on the fitted energy of Ti, with which that metal's compounds are usually off by 0.1 eV for each of its atoms, and seldom by over 0.3. Alloys and other metal-rich compounds of Ti are left out in r²SCAN+U, and one of them might lower the mixture.", "The crystal comes out as a metal with its U, which suits insulators: a U favours moments, and an order of charges or orbitals that would open a gap can be missed."]}, "run_times": {"this_property": ["Our DFT code, r²SCAN+U single point with Bader charges (18 atoms, 288 k-points, spin-polarised): 30 s on 16 vCPUs (AMD EPYC)."]}}